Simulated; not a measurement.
{"property": "formation energy and charge levels of a defect in a 2D semiconductor or insulator", "host": "monolayer InSe (GaSe type)", "formula": "InSe", "defect": "the atoms of NO on a site of Se", "symbol": "NO_Se", "series": ["Groups on a site of Se, in monolayer InSe, with what is put in changing", "Monolayers with NO on the site of an anion, with the host changing"], "method": "Plane-wave PAW DFT in our DFT code, on a free-standing monolayer that repeats only in its plane, with no symmetry and no vibrations. r²SCAN+rVV10 made 120 rough relaxations in a cell of 36 sites at one k-point, from different sites, remade bonds, random moves and net spins, and from the lowest neutral shapes among 120 relaxations in the learned potential PET-MAD and in another. r²SCAN+rVV10 relaxed the lowest few at each charge in the main cell of 144 sites at Γ, and HSE06, which has no dispersion here, relaxed the lowest few of those, and each charge's shape at the next. r²SCAN+rVV10 also tried HSE06's lowest. rev-vdW-DF2 relaxed only r²SCAN+rVV10's lowest, or failing that HSE06's. Each of these three functionals has its own lattice, which is held. Forces were brought under 0.025 eV/Å. The charges from −2 to +2 were tried. The screened hybrid is a single point on HSE06's structure. It is r²SCAN with a share of exact exchange that follows the sheet's calculated screening, from 14% at short range to 100% at long range. Spin–orbit coupling is only in the values that name it, which are single points with any moment along the normal. Each listed charge's lowest state in the main cell was tested by our DFT code's search for lower electronic states. A charged cell is corrected to a lone defect by our own form of the dielectric-slab correction (after Komsa and others, Phys. Rev. X 4, 031044), with r²SCAN+rVV10's static polarisabilities and the far atoms' potentials.", "lab_check_and_known_error": "This kind missed its lab check for levels, sites and ionisation energies, and passed it for the type of doping. The levels were measured by tunnelling in Mo and W dichalcogenides on substrates, while these sheets are free, and are themselves uncertain by 0.1 to 0.35 eV. With spin–orbit shifts added, HSE06's one-electron levels missed 21 measured depths by 0.30 eV on average (14% of the gap, against a mark of 10%), mostly by being shallower, and ordered 87% of clearly different pairs rightly. Its charge transition levels missed 12 by 0.29 eV (15%), the screened hybrid's by 0.27 (14%), and both ordered only 55% rightly. HSE06 had the measured type of doping in 24 of 26 cases, and the site, shape or spin in 10 of 14, some of them measured on thicker crystals, and two hosts' ionisation energies missed by 3% on average. Before doubtful measurements were set aside those were 25 of 29, 10 of 15 and, for three hosts, 6%. No formation energy was checked against a measurement. In r²SCAN+rVV10, and mostly in Mo and W dichalcogenides, a cell about twice as large moved formation energies and levels by 0.02 eV on average (under 1% of the mean energy or gap), though a shallow carrier's can move by 0.2. In that functional VASP repeated 49 formation energies to 0.02 eV on average (0.7% of their mean size), and 99 levels to under 0.01 eV (0.3% of the gap). In 59 cases from across this kind, a search with three times the starts found an HSE06 state that was over 0.1 eV lower (4% of a typical gap) at 10 of 195 charges, by up to 0.85 eV, though at none in a Mo or W dichalcogenide.", "definitions": "A defect counts as named while its guests stay near their sites and no other atom leaves its own by most of a bond. Other defects of the same atoms, such as swaps, weren't searched in full. Charge transition levels are thermodynamic, between the lowest shapes and spins found at each charge, and include the weakly screened energy of charging a sheet in vacuum. Of the band gaps, only the screened hybrid's and G₀W₀'s have that energy too, so a level just beyond another method's edge (a negative depth) can be inside a free sheet's gap. The screened hybrid's depths can be a few tenths of an eV too large, as its gap is mostly wider than G₀W₀'s and lacks spin–orbit coupling. A substrate or a dielectric would narrow the gap, and make donors and acceptors shallower. A carrier spreads over the cell if its mean weight on the outer half of the atoms is over 60% of that on all. A charge that is only such a carrier isn't counted, and a method that doesn't hold a charge has no value for its levels. A defect that is positive at mid-gap acts as a donor, and one that is negative as an acceptor, while a neutral one may still be a deep trap. There two charges are given where a level lies within 0.1 eV, and a neutral defect's spread carrier counts as given up. The screening length is 2π times the in-plane polarisability. One-electron levels are Kohn–Sham eigenvalues above that method's valence band, aligned by the far atoms with no charge correction. They're among the ten bands on either side of the last filled one, less those that spread over the cell. Without spin or spin–orbit coupling each holds two electrons. HSE06's solid reservoirs have r²SCAN+rVV10's cells, which are scaled to its own minimum unless they hold layers, chains or molecules. In a limit that is rich in one of the host's elements, the monolayer sets the other's, and no further compound is considered. A method in which the monolayer is unstable against its elements has no such limits. Heights count from the bent sheet, and nearest atoms are in Å from the defect's middle, with z along the normal. Moments are Hirshfeld's. A small v is a vacancy.", "notes": ["NO_Se(+2) bends or strains the whole cell, so its energy depends on the cell's size.", "NO_Se(+1) bends or strains the whole cell, so its energy depends on the cell's size.", "In r²SCAN+rVV10 the level to the charge -2 lies well inside the conduction band, and isn't listed."], "host_values": {"lattice_constants_Å": {"HSE06": [4.039], "r²SCAN+rVV10": [4.007], "rev-vdW-DF2": [4.049]}, "bonds_in_HSE06_Å": {"In–Se": [2.65], "In–In": [2.8]}, "band_gap_eV": {"HSE06": 2.27, "screened hybrid": 3.18, "r²SCAN+rVV10": 2.07, "rev-vdW-DF2": 1.46, "r²SCAN+rVV10 with spin–orbit coupling": 2.05, "G₀W₀ from r²SCAN, on HSE06's structure": 3.02}, "valence_band_from_the_vacuum_eV": {"HSE06": -6.43, "screened hybrid": -6.95, "r²SCAN+rVV10": -6.27, "rev-vdW-DF2": -6.16, "r²SCAN+rVV10 with spin–orbit coupling": -6.24}, "static_screening_length_in_r²SCAN+rVV10_Å": 40.1, "carriers_trapped_by_the_perfect_sheet": {"about": "In the same cells and methods, the sheet with no defect was searched for a pair of holes or of electrons that traps itself, from joined atoms and broken bonds, and in HSE06 for a single carrier, from a few distortions. A positive depth means that they are lower trapped than in the band, and a negative one that the state is metastable. No barrier to trapping was calculated, and none of this was checked against a measurement.", "states": [{"carriers": "a hole", "structure_in_HSE06": "No bond is made or broken. The largest moment is 0.09 μB, on Se.", "transition": "(+1/0)", "above_the_valence_band_eV": {"HSE06": -0.24, "screened hybrid": 0.2}}, {"carriers": "two holes", "structure_in_HSE06": "One In lies 1.09 Å outwards from a site of In, with 3 Se at 2.52 Å. One In lies 1.09 Å outwards from a site of In, with 3 Se at 2.52 Å. Those two sites are 2.80 Å apart, one above the other.", "transition": "(+2/0)", "above_the_valence_band_eV": {"HSE06": -0.41, "screened hybrid": -0.05, "r²SCAN+rVV10": -0.74}}]}, "formation_energy_eV_per_formula_unit": {"HSE06": -1.29, "r²SCAN+rVV10": -1.2, "rev-vdW-DF2": -0.89}}, "formation_energy_when_neutral_eV": {"from N₂ gas, O₂ gas and solid Se (P3_121)": {"HSE06": 1.71, "r²SCAN+rVV10": 1.0, "rev-vdW-DF2": 1.02}, "on the two limits": "They are lower bounds, since a guest's own compounds with the host's elements may form first, which can raise them by several eV.", "In-rich, with N from N₂ gas and O from O₂ gas": {"HSE06": 0.42, "r²SCAN+rVV10": -0.2, "rev-vdW-DF2": 0.13}, "Se-rich, with N from N₂ gas and O from O₂ gas": {"HSE06": 1.71, "r²SCAN+rVV10": 1.0, "rev-vdW-DF2": 1.02}}, "charge_with_the_Fermi_level_at_mid_gap": {"HSE06": "0 or -1", "screened hybrid": "0 or -1", "r²SCAN+rVV10": "0 or -1", "rev-vdW-DF2": "0 or -1"}, "charges_stable_within_the_gap": {"HSE06": [1, 0, -1], "screened hybrid": [1, 0, -1]}, "charge_transition_levels": [{"transition": "(+2/+1)", "from_the_vacuum_eV": {"HSE06": -7.14, "screened hybrid": -7.22, "r²SCAN+rVV10": -7.14, "rev-vdW-DF2": -7.04, "r²SCAN+rVV10 with spin–orbit coupling": -7.13}, "above_the_valence_band_eV": {"HSE06": -0.71, "screened hybrid": -0.27, "r²SCAN+rVV10": -0.87, "rev-vdW-DF2": -0.88, "r²SCAN+rVV10 with spin–orbit coupling": -0.89}, "below_the_conduction_band_eV": {"HSE06": 2.97, "screened hybrid": 3.45, "r²SCAN+rVV10": 2.94, "rev-vdW-DF2": 2.34, "r²SCAN+rVV10 with spin–orbit coupling": 2.93}, "notes_on_the_results": {"caution": ["In HSE06 and the screened hybrid the perfect sheet's own level for trapped holes is deeper than this one or within 0.2 eV of it, so in this step the defect holds them little better, if at all."]}}, {"transition": "(+1/0)", "from_the_vacuum_eV": {"HSE06": -5.78, "screened hybrid": -5.92, "r²SCAN+rVV10": -5.72, "rev-vdW-DF2": -5.74, "r²SCAN+rVV10 with spin–orbit coupling": -5.72}, "above_the_valence_band_eV": {"HSE06": 0.66, "screened hybrid": 1.02, "r²SCAN+rVV10": 0.55, "rev-vdW-DF2": 0.42, "r²SCAN+rVV10 with spin–orbit coupling": 0.52}, "below_the_conduction_band_eV": {"HSE06": 1.61, "screened hybrid": 2.16, "r²SCAN+rVV10": 1.52, "rev-vdW-DF2": 1.04, "r²SCAN+rVV10 with spin–orbit coupling": 1.53}}, {"transition": "(0/-1)", "from_the_vacuum_eV": {"HSE06": -5.31, "screened hybrid": -5.34, "r²SCAN+rVV10": -5.33, "rev-vdW-DF2": -5.38, "r²SCAN+rVV10 with spin–orbit coupling": -5.32}, "above_the_valence_band_eV": {"HSE06": 1.13, "screened hybrid": 1.61, "r²SCAN+rVV10": 0.94, "rev-vdW-DF2": 0.78, "r²SCAN+rVV10 with spin–orbit coupling": 0.92}, "below_the_conduction_band_eV": {"HSE06": 1.14, "screened hybrid": 1.57, "r²SCAN+rVV10": 1.13, "rev-vdW-DF2": 0.69, "r²SCAN+rVV10 with spin–orbit coupling": 1.13}}], "agreement_of_the_methods": "HSE06, r²SCAN+rVV10 and rev-vdW-DF2 agree on the sign of the formation energy from the elements, and span 0.71 eV, or 42% of the largest. HSE06, screened hybrid, r²SCAN+rVV10 and rev-vdW-DF2 agree on its charge at mid-gap, though a level lies close to there. From the vacuum, the 4 functionals' (+2/+1) levels span 0.18 eV, or 8% of HSE06's gap. From the vacuum, the 4 functionals' (+1/0) levels span 0.20 eV, or 9% of HSE06's gap. From the vacuum, the 4 functionals' (0/-1) levels span 0.07 eV, or 3% of HSE06's gap.", "states": [{"charge": 2, "method": "HSE06", "net_spin_μB": 1, "structure": "One In lies 0.47 Å inwards and 1.32 Å sideways from a site of In, with 1 O at 2.16 Å, 1 N at 2.25 Å, 3 Se at 2.61, 2.68 and 2.90 Å and 3 In at 3.23 and 3.27 (×2) Å. One Se lies 1.64 Å inwards and 0.60 Å sideways from a site of Se, with 4 In at 2.64, 2.83, 2.90 and 3.02 Å. One N lies 1.46 Å inwards and 0.44 Å sideways from a site of Se, with 4 In at 2.11, 2.22 and 2.25 (×2) Å. One O lies 0.45 Å from the sheet's middle plane, with 3 In at 2.06, 2.08 and 2.16 Å. Of the host's atoms, these have drawn apart: In–In from 2.80 to 3.94 Å. The sheet bends by 0.6 Å across the cell.", "largest_moments_μB": ["In 0.17", "In 0.17", "Se 0.16", "Se 0.15", "Se 0.11", "Se 0.10"], "Bader_charges_e": ["In +1.39", "Se -0.88", "N -1.48", "O -1.31"], "one_electron_levels_in_the_gap_eV": {"HSE06": ["2.00: up, empty, 49% on In, 41% on Se, 8% on N", "0.69: down, empty, 58% on Se, 41% on In", "2.02: down, empty, 49% on In, 41% on Se, 8% on N"], "r²SCAN+rVV10 with spin–orbit coupling": ["0.24: empty", "1.68 (×2): empty"]}, "charge_correction_eV": 2.73, "nearest_atoms": ["In -0.69 0.32 -1.06", "Se 1.42 -1.65 -0.87", "N -0.12 1.01 1.01", "O -2.20 1.81 -0.72", "In -1.96 2.20 1.29", "In -2.34 2.68 -2.60", "In 0.17 -0.93 1.79", "Se -1.98 -1.74 -2.19", "In 1.62 2.40 0.83", "Se -0.06 1.51 -3.30", "In 3.88 -0.72 -1.15", "In 1.81 -4.46 -0.86", "In -4.32 -0.72 -1.53", "Se -4.50 1.38 -3.20", "In 1.83 2.79 -1.93", "Se 1.77 4.65 2.29", "Se -2.05 4.66 2.19", "In 4.01 -0.98 1.84", "Se -4.09 1.42 2.59", "Se 3.68 1.53 2.34", "Se 3.77 -5.38 -2.36", "Se -0.08 -5.37 -2.40", "Se -2.10 -1.94 2.53", "In -2.13 -4.25 -1.17", "Se 5.77 -2.05 -2.34", "In -4.27 -0.85 1.27", "Se 3.95 1.36 -2.70", "In 1.92 -4.56 1.92", "Se 2.02 -2.12 3.13"], "next_states_found": [{"higher_by_eV": {"HSE06": 0.01}, "net_spin_μB": 1, "structure": "One In lies 0.53 Å inwards and 1.27 Å sideways from a site of In, with 1 O at 2.16 Å, 1 N at 2.25 Å, 3 Se at 2.62, 2.66 and 2.98 Å and 3 In at 3.28, 3.30 and 3.32 Å. One Se lies 1.27 Å inwards and 0.48 Å sideways from a site of Se, with 3 In at 2.57, 2.73 and 2.98 Å. One N lies 1.39 Å inwards and 0.45 Å sideways from a site of Se, with 4 In at 2.09, 2.25 (×2) and 2.27 Å. One O lies 0.46 Å from the sheet's middle plane, with 3 In at 2.05, 2.08 and 2.16 Å. Of the host's atoms, these have drawn apart: In–In from 2.80 to 3.92 Å. The sheet bends by 0.5 Å across the cell."}]}, {"charge": 1, "method": "HSE06", "net_spin_μB": 0, "structure": "One In lies 0.43 Å inwards and 1.28 Å sideways from a site of In, with 1 O at 2.17 Å, 1 N at 2.27 Å, 3 Se at 2.61, 2.71 and 2.82 Å and 3 In at 3.18 and 3.26 (×2) Å. One Se lies 1.58 Å inwards and 0.63 Å sideways from a site of Se, with 4 In at 2.75, 2.78, 2.82 and 2.87 Å. One N lies 1.50 Å inwards and 0.47 Å sideways from a site of Se, with 4 In at 2.13, 2.20, 2.24 and 2.27 Å. One O lies 0.46 Å from the sheet's middle plane, with 3 In at 2.07 (×2) and 2.17 Å. Of the host's atoms, these have drawn apart: In–In from 2.80 to 3.92 Å. The sheet bends by 0.6 Å across the cell.", "Bader_charges_e": ["In +1.40", "Se -0.92", "N -1.49", "O -1.31"], "one_electron_levels_in_the_gap_eV": {"HSE06": ["2.14: empty, 47% on In, 46% on Se, 5% on N", "2.24: empty, 48% on Se, 47% on In"], "r²SCAN+rVV10 with spin–orbit coupling": ["1.82 (×2): empty"]}, "charge_correction_eV": 0.69, "nearest_atoms": ["In -0.66 0.31 -1.13", "Se 1.37 -1.65 -0.96", "N -0.07 1.00 0.95", "O -2.21 1.78 -0.75", "In -1.91 2.17 1.26", "In -2.33 2.68 -2.61", "In 0.28 -0.99 1.62", "In 1.71 2.36 0.89", "Se -2.03 -1.72 -2.29", "Se -0.04 1.57 -3.32", "In 3.96 -0.74 -1.01", "In 1.78 -4.40 -0.88", "In -4.33 -0.70 -1.57", "Se -4.51 1.41 -3.22", "In 1.90 2.76 -1.88", "Se -2.04 4.64 2.16", "Se 1.77 4.68 2.30", "Se -4.06 1.43 2.55", "Se 3.66 1.57 2.56", "Se -2.04 -1.91 2.44", "Se 3.77 -5.35 -2.35", "In -4.24 -0.84 1.23", "Se -0.08 -5.37 -2.44", "In -2.13 -4.20 -1.24", "Se 5.76 -2.04 -2.46", "Se 3.95 1.30 -2.70", "In 4.12 -0.89 1.76", "In 1.95 -4.49 1.89"], "next_states_found": [{"higher_by_eV": {"HSE06": 0.02}, "net_spin_μB": 0, "structure": "One In lies 0.43 Å inwards and 1.11 Å sideways from a site of In, with 1 O at 2.20 Å, 1 N at 2.28 Å, 3 Se at 2.64, 2.69 and 2.91 Å and 3 In at 3.33 (×2) and 3.35 Å. One N lies 1.45 Å inwards and 0.50 Å sideways from a site of Se, with 4 In at 2.09, 2.22 and 2.28 (×2) Å. One O lies 0.50 Å from the sheet's middle plane, with 3 In at 2.05, 2.07 and 2.20 Å. Around a taken site of In, Se–Se has closed from 4.04 to 3.55 Å. Those two sites are 4.67 Å apart. Of the host's atoms, these have drawn apart: In–In from 2.80 to 3.85 Å. The sheet bends by 0.5 Å across the cell."}, {"higher_by_eV": {"HSE06": 1.04}, "net_spin_μB": 0, "structure": "One N lies 0.78 Å inwards from a site of Se, with 3 In at 2.08 (×2) and 2.14 Å. One O lies in the sheet's middle plane, bridging two atoms, with 2 In at 1.98 and 2.00 Å. Of the host's atoms, these have drawn apart: In–In from 2.80 to 3.73 Å."}]}, {"charge": 0, "method": "HSE06", "net_spin_μB": 1, "structure": "One N lies 0.76 Å inwards from a site of Se, with 3 In at 2.17 Å. One O lies 0.06 Å from the sheet's middle plane, bridging two atoms, with 2 In at 1.98 Å. Of the host's atoms, these have drawn apart: In–In from 2.80 to 3.77 Å.", "largest_moments_μB": ["N 0.74"], "Bader_charges_e": ["N -1.15", "O -1.30"], "one_electron_levels_in_the_gap_eV": {"HSE06": ["0.01: down, filled, 65% on Se, 34% on In", "1.34: down, empty, 61% on N, 21% on In, 16% on Se"], "r²SCAN+rVV10 with spin–orbit coupling": ["0.73: empty"]}, "nearest_atoms": ["N 1.25 -0.73 1.80", "O -1.25 0.73 -0.15", "In -0.83 0.48 -2.06", "In -0.62 0.36 1.70", "In 1.25 -2.84 1.32", "In 3.08 0.34 1.31", "Se -0.67 2.77 2.78", "Se -2.73 -0.80 2.78", "Se -0.74 2.93 -2.97", "Se -2.91 -0.82 -2.96", "In -2.69 3.89 -1.43", "In -4.72 0.38 -1.43", "In -2.66 3.84 1.37", "In -4.66 0.38 1.37", "Se 3.21 -4.13 2.57", "Se 5.18 -0.72 2.57", "Se 3.22 2.68 2.56", "Se -0.71 -4.13 2.56", "In 1.24 -3.02 -1.50", "In 3.23 0.44 -1.50", "Se 1.32 -0.76 -2.89"]}, {"charge": -1, "method": "HSE06", "net_spin_μB": 0, "structure": "One N lies 0.61 Å inwards from a site of Se, with 3 In at 2.07 and 2.09 (×2) Å. One O lies in the sheet's middle plane, bridging two atoms, with 2 In at 1.98 and 2.02 Å. Around a taken site of Se, In–In has closed from 4.04 to 3.48 Å and In–In has closed from 4.04 to 3.54 Å (×2). Of the host's atoms, these have drawn apart: In–In from 2.80 to 3.70 Å.", "Bader_charges_e": ["N -1.48", "O -1.30"], "one_electron_levels_in_the_gap_eV": {"HSE06": ["0.09: filled, 62% on Se, 36% on In", "0.46: filled, 36% on Se, 34% on N, 29% on In"], "r²SCAN+rVV10 with spin–orbit coupling": ["0.07 (×4): filled", "0.55 (×2): filled"]}, "charge_correction_eV": 0.67, "nearest_atoms": ["N 1.29 -0.75 2.00", "O -1.29 0.75 -0.03", "In -0.76 0.44 -1.92", "In -0.50 0.28 1.76", "In 1.29 -2.75 1.39", "In 3.02 0.26 1.39", "Se -0.62 2.75 2.82", "Se -2.69 -0.84 2.81", "In -2.58 3.78 1.39", "In -4.57 0.34 1.39", "Se -0.68 2.87 -2.91", "Se -2.83 -0.85 -2.91", "In -2.62 3.84 -1.41", "In -4.65 0.35 -1.41", "Se 3.27 -4.16 2.60", "Se 5.23 -0.76 2.60", "Se 3.28 2.65 2.60", "Se -0.66 -4.17 2.60"]}], "lowest_neutral_shapes_of_the_search": [{"method": "r²SCAN+rVV10, roughly, in the small cell", "above_the_lowest_eV": 0.0, "net_spin_μB": 1, "structure": "One N lies 0.74 Å inwards from a site of Se, with 3 In at 2.16 Å. One O lies in the sheet's middle plane, bridging two atoms, with 2 In at 1.99 and 2.01 Å. Of the host's atoms, these have drawn apart: In–In from 2.78 to 3.72 Å."}, {"method": "r²SCAN+rVV10, roughly, in the small cell", "above_the_lowest_eV": 0.83, "net_spin_μB": 1, "structure": "One N lies 0.65 Å inwards and 0.44 Å sideways from a site of Se, with 1 O at 1.31 Å and 2 In at 2.20 Å. From it, that site's other neighbours are 1 In at 3.02 Å. One O lies 0.08 Å inwards and 0.75 Å sideways from a site of Se, with 1 N at 1.31 Å and 1 In at 2.14 Å."}, {"method": "r²SCAN+rVV10, roughly, in the small cell", "above_the_lowest_eV": 0.86, "net_spin_μB": 1, "structure": "One N lies 2.12 Å from the sheet's middle plane, with 1 Se at 1.81 Å and 2 In at 2.16 Å. One O lies 0.78 Å inwards and 0.16 Å sideways from a site of Se, with 3 In at 2.12 (×2) and 2.15 Å. Around a taken site of Se, In–In has closed from 4.01 to 3.50 Å. Of the host's atoms, these have drawn apart: In–Se from 2.64 to 3.26 Å and In–Se from 2.64 to 3.43 Å."}, {"method": "r²SCAN+rVV10, roughly, in the small cell", "above_the_lowest_eV": 1.09, "net_spin_μB": 1, "structure": "One N lies 0.85 Å inwards and 0.45 Å sideways from a site of Se, with 1 O at 1.33 Å and 2 In at 2.20 Å. From it, that site's other neighbours are 1 In at 3.31 Å. One O lies 1.58 Å inwards and 0.65 Å sideways from a site of Se, with 1 N at 1.33 Å and 1 In at 2.14 Å."}], "run_times": ["r²SCAN+rVV10 single point in our DFT code (36 atoms): 12 s on 4 vCPUs (AMD EPYC).", "r²SCAN+rVV10 rough relaxations of the search, up to eight in turn, in our DFT code, 20 runs (37 atoms): 46 to 1,678 s each on 4 vCPUs (AMD EPYC 9755).", "relaxations with a learned potential, and not DFT (37 atoms): 9 s on one shared H100.", "relaxations with the learned potential PET-MAD, and not DFT (37 atoms): 128 s on 16 vCPUs (AMD EPYC).", "r²SCAN+rVV10 single point in our DFT code, 4 runs (144 to 145 atoms): 93 to 182 s each on 16 vCPUs (AMD EPYC, AMD EPYC 9755).", "r²SCAN+rVV10 relaxation in our DFT code, in which at least one calculation stopped for want of memory, 8 runs (145 atoms): 209 to 592 s each on 16 vCPUs (AMD EPYC 9755, Intel Xeon 6975P-C, Intel Xeon Platinum 8124M, Intel Xeon Platinum 8488C).", "r²SCAN+rVV10 relaxation in our DFT code, 8 runs (145 atoms): 22 to 33 s each on one H100.", "r²SCAN+rVV10 relaxation in our DFT code, 4 runs (145 atoms): 348 to 630 s each on 16 vCPUs (AMD EPYC 9755, Intel Xeon 6975P-C, Intel Xeon Platinum 8488C).", "HSE06 single point in our DFT code (144 atoms): 19 s on one H100.", "HSE06 relaxation in our DFT code, 13 runs (145 atoms): 20 to 82 s each on one H100.", "HSE06 search for a lower electronic state in our DFT code, 6 runs (145 atoms): 68 to 86 s each on one H100.", "r²SCAN+rVV10 search for a lower electronic state in our DFT code, in which at least one calculation stopped for want of memory, 5 runs (145 atoms): 177 to 385 s each on 16 vCPUs (AMD EPYC 9755).", "r²SCAN+rVV10 search for a lower electronic state in our DFT code, 5 runs (145 atoms): 19 to 26 s each on one H100.", "screened hybrid single point in our DFT code (144 atoms): 60 s on one H200.", "screened hybrid single point with a search for a lower electronic state in our DFT code, 4 runs (145 atoms): 98 to 259 s each on one H100.", "rev-vdW-DF2 single point in our DFT code (144 atoms): 96 s on 16 vCPUs (AMD EPYC).", "rev-vdW-DF2 relaxation with a search for a lower electronic state in our DFT code, 4 runs (145 atoms): 351 to 1,200 s each on 16 vCPUs (AMD EPYC 9755, Intel Xeon 6975P-C).", "r²SCAN+rVV10 spin–orbit single point in our DFT code (144 atoms): 19 s on one H200.", "r²SCAN+rVV10 spin–orbit single point with a search for a lower electronic state in our DFT code, 4 runs (145 atoms): 22 to 72 s each on one H100.", "r²SCAN+rVV10 single point in our DFT code, in which at least one calculation stopped for want of memory, 2 runs (145 atoms): 244 to 263 s each on 16 vCPUs (AMD EPYC 9755, Intel Xeon 6975P-C).", "r²SCAN+rVV10 single point in our DFT code, 2 runs (145 atoms): 16 to 20 s each on one H100."]}